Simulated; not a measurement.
{"formula": "BaSr3Cu8(BO3)8", "space_group": "P222", "property": "magnetic ground state among collinear orders", "method": {"name": "r²SCAN+U (U = 3 eV on Cu)", "program": "dft", "known_error": "It can choose the wrong order, or give one to a crystal that really has none, and on three antiferromagnets of divalent Cu in our tests, r²SCAN with a U made the strongest coupling 1.3 to 1.9 times the measured one. Its competing phases and elements may have used any of our builds. Put on one zero, their energies agreed within 0.13 meV per atom in nine of ten, but about one magnetic run in fifty ended in another state."}, "notes": ["The moments are spins alone, and a site's is that within a sphere whose radius is about 0.4 of its atom's shortest bond.", "A label such as Cu1 counts that element's sites, in the structure's order.", "In our tests on ten oxides and oxychlorides of divalent Cu, the gap in r²SCAN with a U missed measured ones by 0.4 eV on average, and was from 1.0 too narrow to 0.4 too wide."], "caution": "Some of these results are doubtful; see the notes after them.", "values": {"magnetic_order": "antiferromagnetic", "kind_of_order_is_decided_in_this_method": true, "net_moment_μB_per_formula_unit": 0.0, "site_moments_μB": {"Cu1": [0.68, -0.68], "Cu2": [0.68, -0.68], "O1": [0.08, -0.08], "O2": [0.07, -0.07], "O3": [0.07, -0.07], "O4": [0.07, -0.07], "O5": [0.07, -0.07], "O6": [0.08, -0.08]}, "list_of_orders": [{"order": "the ground state's order (spins opposed in none of the Cu1–Cu1 pairs at 2.90 Å, none of the Cu2–Cu2 pairs at 2.91 Å, all at 3.44 Å, all of the Cu1–Cu1 pairs at 3.56 Å and none of the Cu1–Cu2 pairs at 4.80 Å)", "energy_meV_per_magnetic_atom": -10.1}, {"order": "spins opposed in none of the Cu1–Cu1 pairs at 2.90 Å, none of the Cu2–Cu2 pairs at 2.91 Å, all at 3.44 Å, none of the Cu1–Cu1 pairs at 3.56 Å and none of the Cu1–Cu2 pairs at 4.80 Å", "energy_meV_per_magnetic_atom": -10.0}, {"order": "spins opposed in none of the Cu1–Cu1 pairs at 2.90 Å, none of the Cu2–Cu2 pairs at 2.91 Å, none at 3.44 Å, all of the Cu1–Cu1 pairs at 3.56 Å and all of the Cu1–Cu2 pairs at 4.80 Å", "energy_meV_per_magnetic_atom": -10.0}, {"order": "spins opposed in all of the Cu1–Cu1 pairs at 2.90 Å, none of the Cu2–Cu2 pairs at 2.91 Å, all at 3.44 Å, all of the Cu1–Cu1 pairs at 3.56 Å and none of the Cu1–Cu2 pairs at 4.80 Å", "energy_meV_per_magnetic_atom": -9.4}, {"order": "parallel spins", "energy_meV_per_magnetic_atom": 0}]}, "structure": {"cell": {"a": 6.836, "b": 8.991, "c": 9.018}, "sites": [["Ba", "1a", 0, 0, 0], ["Sr", "1b", 0.5, 0, 0], ["Sr", "1g", 0, 0.5, 0.5], ["Sr", "1h", 0.5, 0.5, 0.5], ["Cu", "4u", 0.2143, 0.3872, 0.885], ["Cu", "4u", 0.2985, 0.1152, 0.3865], ["B", "4u", 0.2434, 0.296, 0.2063], ["B", "4u", 0.2695, 0.2074, 0.7038], ["O", "4u", 0.1971, 0.399, 0.1002], ["O", "4u", 0.2429, 0.3557, 0.6706], ["O", "4u", 0.2566, 0.176, 0.853], ["O", "4u", 0.2599, 0.3294, 0.3551], ["O", "4u", 0.2696, 0.1474, 0.1746], ["O", "4u", 0.3111, 0.1012, 0.5999]], "relaxed_in": "r²SCAN+U (U = 3 eV on Cu)", "starting_structure": "a calculated one from the Materials Project"}, "ground_state": {"method": "r²SCAN+U", "program": "dft", "energy_above_hull_meV_per_atom": 24}, "notes_on_the_results": {"notes": ["By their coarse meshes of k-points, the list's energies can be several meV off.", "Spins are parallel out to 2.91 Å, and opposed in all of the Cu2–Cu2 pairs at 3.44 Å and in all of the Cu1–Cu1 pairs at 3.56 Å. The spins form (110) layers 1.0 to 1.9 Å apart, two up and two down.", "This is the lowest state found from 44 collinear starts. The list's distances and energies, per Cu, are from rougher runs with fewer k-points, on the structure relaxed from parallel spins. With the full k-points, and relaxed only where that promised a gain, this state lies 10.1 meV per Cu below parallel spins. Relaxing this order promised next to no gain, so its structure is the one to which the parallel start relaxed. The list leaves out further states, from −9.9 up.", "The electrons with a U may settle in several states, and this is the lowest that a search found in this cell."]}}